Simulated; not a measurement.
{"formula": "ZrPdAs", "space_group": "P-62m", "property": "electron–phonon coupling and superconductivity", "method": {"name": "An attempt at harmonic phonons and their coupling to the electrons by linear response in r²SCAN, without spin–orbit coupling, and then at the isotropic Eliashberg equations, with an assumed μ* of 0.13, the conventional value (arXiv:cond-mat/9604124), which we take at the phonons' root mean square energy", "program": "dft", "known_error": "In our tests on 39 superconductors it gave 0.3 to 5.5 times the measured transition temperature, and typically 1.3 times, on 20 its λ was typically 1.5 times the value inferred from experiment, and a few metals that hardly superconduct, or don't, got transitions of up to 12 K."}, "notes": ["The DFT code relaxed the crystal again in r²SCAN, where its volume is the same. Linear response gave its harmonic phonons and their coupling to the electrons, on a mesh that stands for a supercell 12 Å wide. The electrons' smearing of 0.4 eV, with which the phonons were calculated, can hide a weak charge-density wave. For the sums over the Fermi surface, the phonons and their coupling were interpolated onto a much denser mesh."], "caution": "Some of these results are doubtful; see the notes after them.", "values": {"electron_phonon_coupling_lambda": null, "superconducting_temperature_K": null}, "structure": {"cell": {"a": 6.73, "c": 3.965}, "sites": [["Zr", "3f", 0.405, 0, 0], ["Pd", "3g", 0.738, 0, 0.5], ["As", "1a", 0, 0, 0], ["As", "2d", "1/3", "2/3", 0.5]], "relaxed_in": "r²SCAN", "starting_structure": "a calculated one from the Materials Cloud three-dimensional crystals database, as copied in the data set Massive Atomic Diversity"}, "ground_state": {"method": "r²SCAN", "program": "dft", "energy_above_hull_meV_per_atom": 56, "magnetic_order": "ferromagnetic", "kind_of_order_is_decided_in_this_method": false}, "notes_on_the_results": {"notes": ["No value is given. The ground state has moments, which a run in PBEsol didn't keep, and this calculation is of the crystal without them.", "The run's numbers follow all the same. They may be far off.", "Coupling: λ = 1.41, with 0.84 states per eV per atom at r²SCAN's Fermi level. The density of states is averaged over much less than 0.1 eV, and a mean over that range differs from it. The phonons that couple have a logarithmic mean of 12.6 meV and a root mean square of 14.6 meV, so λ⟨ω²⟩ = 299 meV². That product goes inversely as the mass of the atoms that move, so it weighs light atoms most, and compares the strength of scattering only between crystals of like masses. The highest phonon is 30.1 meV.", "Phonons under 12.0 meV give half of λ. By wavevector, the 44% of the zone that couples most strongly gives half. The three lowest of the 27 branches give 28%. By the atoms that move, Zr gives 0.49, Pd gives 0.61 and As gives 0.31.", "Transition: the isotropic Eliashberg equations give 14.8 K with an assumed repulsion of μ* = 0.13 at the phonons' root mean square energy, 16.8 K with 0.10 and 12.9 K with 0.16. McMillan's formula gives 14.2 K, and Allen and Dynes's 15.5 K.", "The anisotropic equations, which let the gap vary over the Fermi surface as it can in a clean crystal, and follow the density of states away from the Fermi level, give 14.9 K. At a quarter of that temperature, the middle 90% of the states at the Fermi level have gaps of 2.16 to 3.16 meV, a spread of 37% of their mean.", "The coupling makes the electrons 1 + λ = 2.41 times as heavy, and with that their heat capacity over the temperature is γ = 14.23 mJ/(mol K²) per formula unit. The bands alone give a plasma energy of E = 2.7 eV and a Fermi speed of v = 0.24 × 10⁶ m/s, in the mean over directions. Without defects, the London penetration depth is then ħc√(1 + λ)/E = 112 nm. Mitrović's fit gives a superconducting gap of Δ = 2.71 meV for the isotropic transition, and so a coherence length of ħv/(πΔ(1 + λ)) = 7.8 nm.", "With an eighth of the points on the mesh for the Fermi surface, λ comes out within 1%, and the transition 0.2 K lower. The density of states on the mesh for the Fermi surface is 4% above the converged one, so λ is probably about as much too high. The figure that is given for the states at the Fermi level is the converged one, and not the mesh's. The phonons' own mesh wasn't refined. At q = (0, 0, 0.5) and q = (0.5, 0, 0.5) in the reciprocal axes of the cell that is given, where a distortion would double the primitive cell, the phonons are merely interpolated, so an instability there could be missed.", "Its λ is over 1.3, and one so large is often overstated. In our test, three compounds with one got about two to four times the λ that measurements give. The Fermi level lies on a narrow peak, where the density of states is 29% above its mean over about 0.2 eV either way. The smeared phonons don't feel that peak, and scattering would wash it out, so λ may be too high. Spin fluctuations are left out, and if they are strong here they would lower the transition, or remove it.", "The remaining notes are on the crystal's structure and ground state.", "Another structure of this formula, one built by analogy with a form of ZrNiAs, in space group Pnma, lies 22 meV per atom below the crystal.", "Another structure of this formula, a measured one (COD 1526314) in space group Pmmn, lies 19 meV per atom below the crystal.", "The magnetic order is undecided, since the lowest states are too close to rank with confidence. DFT often gives a metal weak moments that the real one lacks, so this one's may not be real."]}, "run_times": {"this_property": ["r²SCAN single point, 2 runs (9 atoms): 8 s (96 k-points) and 29 s (832 k-points) on 4 vCPUs (Intel Xeon).", "r²SCAN relaxation (9 atoms, 360 k-points, 4 steps): 23 s on 4 vCPUs (Intel Xeon).", "r²SCAN DFPT electron–phonon coupling with its ground state, Boltzmann resistivity and Eliashberg equations (9 atoms, 324 k-points, 12-point q-mesh, 6,144-point fine k- and q-mesh): 7.8 min on 60 vCPUs (Intel Xeon).", "Together these used 7.9 vCPU-hours."]}}